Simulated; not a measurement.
{"formula": "Sr2CuInO3S", "space_group": "P4/nmm", "property": "pair of antisites", "of": {"defect": "two of Cu, In and Sr on each other's sites", "charge": 0}, "method": {"name": "r²SCAN supercell, relaxed in a fixed cell", "program": "dft", "known_error": "It wasn't checked against measurement; in our tests larger cells changed it by up to 0.52 eV, and may change it by more where the two atoms aren't neighbours or leave their sites."}, "notes": ["Only the neutral defect was calculated, though in a crystal with a gap a charged one may cost less.", "An element's sites are numbered in the order in which the structure lists them.", "The remaining notes are on the crystal's structure and ground state.", "r²SCAN puts Cu's and Ag's filled d levels too high, so such a compound's gap is typically 0.8 to 1.5 eV too narrow, and can close."], "values": {"energy_to_exchange_two_nearby_atoms_eV": null}, "structure": {"origin_choice": 2, "cell": {"a": 4.09, "c": 15.518}, "sites": [["Sr", "2c", 0.25, 0.25, 0.1767], ["Sr", "2c", 0.25, 0.25, 0.4132], ["Cu", "2a", 0.75, 0.25, 0], ["In", "2c", 0.25, 0.25, 0.6998], ["O", "2c", 0.25, 0.25, 0.5651], ["O", "4f", 0.75, 0.25, 0.276], ["S", "2c", 0.25, 0.25, 0.9158]], "relaxed_in": "r²SCAN", "starting_structure": "a calculated one from the Materials Cloud three-dimensional crystals database, as copied in the data set Massive Atomic Diversity"}, "ground_state": {"method": "r²SCAN", "program": "dft", "energy_above_hull_meV_per_atom": 68, "magnetic_order": "none"}, "notes_on_the_results": {"notes": ["Its energy isn't settled. The crystal itself has a lower form, into which the defect lets it relax. With both atoms back on their own sites, the supercell of 128 atoms relaxes to 2 meV per atom under the crystal, or 0.23 eV in all. There O has moved furthest, by 0.25 Å, and to within 0.1 Å the space group is Pbcm. A pair that lies 0.63 eV above the cheapest fails a check. The crystal itself has a lower form, into which the defect lets it relax. With both atoms back on their own sites, the supercell of 128 atoms relaxes to 2 meV per atom under the crystal, or 0.32 eV in all. There O has moved furthest, by 0.34 Å, and to within 0.1 Å the space group is Pba2. In a supercell of 128 atoms that repeats every 11.6 Å, the calculation gave 3.09 eV for the exchange of In–Sr2 (3.38 Å). The swap is set against the supercell relaxed without it, which lies 0.23 eV under the undistorted crystal. A lone swap's energy in this crystal may be very different, so nothing here counts as a value. A learned potential (PET-OMat) finds the crystal itself ready to distort, as DFT does, so DFT started from the undistorted crystal. Other minima weren't looked for, and one may be lower. Cu–Sr1 (3.42 Å) doesn't count, since on relaxing one of the two atoms goes back to its own site. But the exchange of Cu–Sr1 (3.42 Å) then leaves another defect, with an atom of Cu 4.2 Å from the nearest Cu site. That takes only about 2.3 eV, on the relaxation's k-points and with no further check, so the crystal may disorder more easily than its swap suggests."]}, "run_times": {"this_property": ["The learned potential PET-OMat, relaxations of a supercell with an antisite pair, 2 runs (128 atoms): 70 s (5 defect positions) and 72 s (1 defect position) on 16 vCPUs (AMD EPYC).", "r²SCAN relaxation in a fixed cell, 9 runs (128 atoms, 4 k-points): from 35 s (6 steps) to 6.5 min (spin-polarised, 13 steps) on 16 vCPUs, summing to 22 min.", "r²SCAN single point, 16 runs (128 atoms): from 29 s (8 k-points) to 3.3 min (4 k-points, spin-polarised) on 16 vCPUs, summing to 24 min.", "r²SCAN single point, 2 runs (16 atoms): 9 s (32 k-points) and 17 s (64 k-points) on 4 vCPUs (Intel Xeon).", "Together these used 13 vCPU-hours.", "Its runs, timed or not, include those on the perfect crystal."]}}